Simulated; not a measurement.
{"formula": "V4ZnC2S", "space_group": "P-6m2", "property": "optical response and colour of a metal", "method": {"name": "r²SCAN", "program": "dft", "known_error": "In our tests on 21 metals, its reflectance near 633 nm missed the measured one by 4 percentage points in the median, but by 19 to 28 in copper, TiN and AuAl₂, and in an earlier test by 38 in VN."}, "notes": ["The spectrum is that of independent particles, without local fields or spin–orbit coupling. The free electrons' damping isn't calculated, but taken as 0.1 eV. The transitions between bands are smeared by 0.1 eV, and their lifetimes, which would smooth peaks and dips, are left out.", "A reflectance is a flat surface's at normal incidence, and the colour is that of its mirror reflection in daylight. They and ε are means over polarisations. The film is free-standing and has that mean ε, and the sunlight is AM1.5G. The sphere is far smaller than the wavelength, and a value for a range is a mean over photon energy. The dip is the lowest clear local minimum from 390 to 750 nm, and its place is only rough.", "The lowest plasmon is taken as the first energy at which ε₁ rises through zero with an ε₂ under 2, or under 5 if that zero is sharp. The strongest peak of energy loss can lie far higher. Over 8 eV ε₁ often grazes zero, so the plasmon can be many eV wide, and another zero could have counted. Its energy hasn't been tested against measurement."], "values": {"unscreened_plasma_energy_of_free_electrons_eV": 3.27, "least_unscreened_plasma_energy_over_polarisations_eV": 3.17, "polarisation_of_plasmon_and_onset": "none, as they are those of the mean ε", "lowest_plasmon_eV": 22.04, "interband_onset_eV": null, "reflectance_percent": {"450 nm": 60, "550 nm": 53, "633 nm": 51, "650 nm": 52}, "permittivity_at_633_nm": {"ε1": 1.8, "ε2": 19}, "dip_in_reflectance": {"wavelength_nm": 610, "reflectance_percent": 51}, "interband_ε2": {"0.5 eV": 45, "0.75 eV": 49, "1 eV": 44, "1.25 eV": 33, "1.5 eV": 32, "2 eV": 19, "3 eV": 9.9, "5 eV": 13}, "colour_CIELAB": {"L*": 77, "a*": 1, "b*": -5, "C*": 5}, "sunlight_absorbed_by_an_opaque_piece_percent": 42, "daylight_through_a_10_nm_film_percent": 22, "width_of_hyperbolic_range_eV": 0.0, "absorption_of_a_small_sphere_in_water_um2_per_um3": {"400 to 700 nm": 16, "700 to 1350 nm": 4.8}, "mean_interband_ε2_from_800_to_2500_nm": 40}, "structure": {"cell": {"a": 3.014, "c": 11.72}, "sites": [["V", "2g", 0, 0, 0.361], ["V", "2h", "1/3", "2/3", 0.1809], ["Zn", "1a", 0, 0, 0], ["C", "2i", "2/3", "1/3", 0.2644], ["S", "1d", "1/3", "2/3", 0.5]], "relaxed_in": "r²SCAN", "starting_structure": "a calculated one from the Open Quantum Materials Database"}, "ground_state": {"method": "r²SCAN", "program": "dft", "energy_above_hull_meV_per_atom": 90, "magnetic_order": "none"}, "notes_on_the_results": {"notes": ["The free electrons' plasma energy is 3.27 eV (3.3 across c and 3.2 along c). The mean ε₁ first rises through zero at 0.58 eV, but with an ε₂ of 45 that is too damped to count as a plasmon. The lowest zero that is sharp, or has little loss, is the plasmon at 22.04 eV.", "Up to 8 eV, the mean ε₂ of the transitions between bands has a local peak of 18 at 5.6 eV. It is already over 1 at 0.3 eV, the lowest energy that is looked at, so no onset is given. A clear window, in which it stays under 1 just above the plasmon, is looked for only where the plasmon lies under 5 eV.", "At 633 nm, by axis, ε is 2.8 + 18i across c and −0.22 + 21i along c. Depending on the polarisation, it reflects 49% across c and 55% along c, a contrast of 5 points by the unrounded values.", "Between 0.5 and 5 eV, a small sphere of it in water absorbs with its most prominent peak at 3.14 eV, where its cross-section for each volume is 36 μm² per μm³ and ε is −0.77 + 8.1i for the polarisation that absorbs most. The sphere's plasmon needs ε₁ near −3.5 and a small ε₂.", "From 3.20 eV to 3.51 eV, ε₁ is negative for one polarisation and positive for another, and that is the widest of several such stretches. But to count as hyperbolic it has to be larger in size than ε₂ in both, and no such range is 0.05 eV wide. Within that stretch it comes nearest at 3.30 eV, where ε is 1.1 + 7.5i across c and −1.4 + 9.3i along c."]}, "run_times": {"this_property": ["r²SCAN single point with independent-particle optics (8 atoms, 784 k-points, 93 bands, k·p interpolation between the k-points): 71 s on 4 vCPUs (AMD EPYC)."]}}